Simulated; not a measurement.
{"material": "Two layers of InSe, parallel, at −2% biaxial strain", "series": ["Two layers of InSe, parallel: the biaxial strain changes"], "method": "Plane-wave PAW DFT in VASP, with static nuclei and a dipole correction, for a free-standing stack. It's relaxed in r²SCAN+rVV10 at 380 eV and 9×9 k-points, and again in each of rev-vdW-DF2, optB86b-vdW and LDA, on that method's own lattice. The lattice is the lone layer's, with the stated strain (positive is tensile). HSE06-D3(BJ) gives single points on the r²SCAN+rVV10 structures, at 350 eV and 6×6 k-points. Levels are generalised Kohn–Sham ones, on the mesh and the lines of symmetry, or for HSE06 on its mesh and at the main method's edges and valleys. Spin–orbit coupling is left out unless it's named, and starts with spin were tried in r²SCAN+rVV10. Each layer's type of structure is assumed, and it may never have been made in that form. The whole upper layer is shifted along the cell's long diagonal, and at each shift only its mean place in the plane is held. Each stacking keeps its symmetry, which in the hollows is threefold. Barriers and stresses are read from a Fourier series through those energies and slopes. Real bilayers switch by moving their walls, so the barrier gives no coercive field. The FFT grids are set by hand, so that compared runs share them, and VASP warns wherever one is under its accurate size.", "definitions": "In the eclipsed stacking the facing anions lie over each other, and the hollow ones are a third and two thirds of the cell's long diagonal from it. A stacking's letters are its planes' sites from the bottom, with capitals for the anions and a space between layers. Two layers are parallel if the sites run the same way from the first plane of each to its second. The binding energy is against the layers alone on the same lattice, per area of one interface, and a spacing is between the facing planes of atoms. The potential's step is the electrostatic potential in the vacuum above less that below, and so is positive where the dipole points up. An electron's vacuum level is that much higher below than above. The polarisation is the dipole per area, which is ε₀ times the step. The moved electrons are those that cross the middle of a gap as the layers are put together.", "known_errors": ["Against measurements, r²SCAN+rVV10's mean absolute error, as a share of their mean, is 16% for the steps of BN's and four dichalcogenides' parallel stacks of 2 to 6 layers (chiefly Wang et al., arXiv:2108.07659, and Cao et al., arXiv:2407.20303; 14 values, mostly too low; 18% in changes between like cases, with 13 of 16 the right way; mark met); 2.8% for a BN bilayer's steps up to 1.7 GPa (arXiv:2609.30491; 5 values, mostly too high; 13% in changes between like cases, with 10 of 10 the right way; mark met); 6% for the splittings at K between the layers of WSe₂ (2 values; 36% in changes between like cases, with 1 of 1 the right way; mark met); 7% for bilayers' shear modes (10 values, mostly too low; 29% in changes between like cases, with 4 of 4 the right way; mark met); 6% for their breathing modes (7 values, mostly too low; 48% in changes between like cases, with 5 of 5 the right way; mark met); 51% for a shear wall's width in WS₂ (Weston et al., arXiv:1911.12664, who don't define it; 1 value, too high; mark missed); 0.3% for hexagonal layers' lattice constants, against their bulk crystals' (11 values, mostly too high; 2.2% in changes between like cases, with 53 of 53 the right way; mark met); 1.6% for the distances between layers' middles, against their bulk crystals' (13 values, mostly too high; 3.4% in changes between like cases, with 67 of 67 the right way; mark met). The marks are our own, and were set beforehand.", "Barriers and binding energies weren't checked against measurements. In an early sample of these bilayers, the bridge's energy differs from the RPA's by 6% (40 cases, and 30% at worst) in r²SCAN+rVV10, and by 77% (40 cases, mostly above, and 124% at worst) in HSE06-D3(BJ). Neither the RPA nor HSE06-D3(BJ) has its own spacings, on which that energy depends steeply.", "The LDA has no long-range dispersion. Its binding energies in an early sample of bilayers differ from r²SCAN+rVV10's by 34% (144 cases, mostly below, and 50% at worst).", "In an early sample, Quantum ESPRESSO differs from VASP by 7% (47 cases, mostly below, and at worst −9.9 against +1.9 mV) in the step, and 11% (56 cases, mostly below, and 18% at worst) in the bridge's energy. Each such percentage is the sum of the differences' sizes over the sum of the values'. A later case can differ by more than the sample's worst.", "A Janus layer's own step differs between the codes through Quantum ESPRESSO's potentials, which were made for PBE. In one MoSSe layer its step is 11% under VASP's with PseudoDojo's and 5% over with SG15's, while harder potentials move VASP's by under 2%.", "Band edges and gaps weren't checked against measurements. These methods' gaps, HSE06's included, are usually under a free layer's quasiparticle gap."], "layers_from_the_bottom": [{"layer": "InSe", "structure": "of GaSe's type", "r²SCAN+rVV10": {"own_lattice_constant_A": 4.005, "strain_percent": -2.0, "size_of_its_own_step_V": 0.0}}], "symmetry": "The two hollow stackings are each other's mirror images, with the same energy and opposite dipoles. So only the first is listed, and the bridge and the eclipsed stacking have no vertical dipole.", "lattice_constant_A": {"r²SCAN+rVV10": 3.925, "rev-vdW-DF2": 3.954, "optB86b-vdW": 3.942, "LDA": 3.872}, "binding_energy_in_the_lower_hollow_meV_per_A2": {"r²SCAN+rVV10": 14.89, "LDA": 9.85}, "stackings": {"first hollow": {"sites": "AbbA BccB", "spacing_A": {"r²SCAN+rVV10": 3.167, "rev-vdW-DF2": 3.053, "optB86b-vdW": 3.056, "LDA": 2.917}, "potential's_step_mV": {"r²SCAN+rVV10": -6.5, "rev-vdW-DF2": -15.4, "optB86b-vdW": -15.5, "LDA": -20.8, "HSE06-D3(BJ)": -5.8}, "upward_force_left_on_the_upper_layer_eV_per_A_per_cell": {"HSE06-D3(BJ)": -0.098}, "electrons_moved_up_1e12_per_cm2": {"r²SCAN+rVV10": [0.37]}, "rise_of_the_mean_potential_at_the_atoms_between_the_layers_mV": {"r²SCAN+rVV10": -6.6, "rev-vdW-DF2": -15.1, "rev-vdW-DF2 with spin–orbit coupling": -15.3, "optB86b-vdW": -14.9, "LDA": -21.5, "HSE06": -5.5}, "shear_mode_of_rigid_layers_per_cm": {"r²SCAN+rVV10": 11.9, "optB86b-vdW": 12.4, "LDA": 13.3}, "breathing_mode_of_rigid_layers_per_cm": {"r²SCAN+rVV10": 22.3, "rev-vdW-DF2": 22.7, "optB86b-vdW": 22.8, "LDA": 24.0}, "gap_eV": {"r²SCAN+rVV10": 1.892, "rev-vdW-DF2": 1.266, "rev-vdW-DF2 with spin–orbit coupling": 1.236, "optB86b-vdW": 1.345, "LDA": 1.398, "HSE06": 2.249}, "valence_and_conduction_edges_against_the_vacuum_above_eV": {"r²SCAN+rVV10": [-6.073, -4.181], "rev-vdW-DF2": [-5.952, -4.686], "rev-vdW-DF2 with spin–orbit coupling": [-5.914, -4.677], "optB86b-vdW": [-5.931, -4.586], "LDA": [-5.907, -4.508], "HSE06": [-6.293, -4.044]}, "their_places": {"r²SCAN+rVV10": ["0.19 of the way from Γ to K, with 50% and 50% on the layers from the bottom", "Γ, with 49% and 51% on the layers from the bottom"], "rev-vdW-DF2 with spin–orbit coupling": ["0.19 of the way from Γ to K, with 50% and 50% on the layers from the bottom", "Γ, with 49% and 51% on the layers from the bottom"], "HSE06": ["0.19 of the way from Γ to K, with 50% and 50% on the layers from the bottom", "Γ, with 49% and 51% on the layers from the bottom"]}}, "bridge": {"sites": "midway between the hollows", "energy_over_the_first_hollow_meV_per_cell": {"r²SCAN+rVV10": 16.41, "LDA": 17.98, "HSE06-D3(BJ)": 25.55}, "spacing_A": {"r²SCAN+rVV10": 3.289, "LDA": 3.052}, "upward_force_left_on_the_upper_layer_eV_per_A_per_cell": {"HSE06-D3(BJ)": -0.095}}, "eclipsed": {"sites": "AbbA AbbA", "energy_over_the_first_hollow_meV_per_cell": {"r²SCAN+rVV10": 77.47, "LDA": 71.39, "HSE06-D3(BJ)": 126.65}, "spacing_A": {"r²SCAN+rVV10": 3.869, "rev-vdW-DF2": 3.766, "optB86b-vdW": 3.753, "LDA": 3.685}, "upward_force_left_on_the_upper_layer_eV_per_A_per_cell": {"HSE06-D3(BJ)": -0.086}}}, "sliding_between_the_hollows": {"change_in_the_step_from_the_first_to_the_second_mV": {"r²SCAN+rVV10": 13.0, "rev-vdW-DF2": 30.7, "optB86b-vdW": 31.0, "LDA": 41.7, "HSE06-D3(BJ)": 11.6}, "half_the_change_in_polarisation_pC_per_m": {"r²SCAN+rVV10": 0.058, "rev-vdW-DF2": 0.136, "optB86b-vdW": 0.137, "LDA": 0.184, "HSE06-D3(BJ)": 0.052}, "methods_agree_on_that_change's_sign": "yes", "barrier_from_the_lower_hollow_meV_per_cell": {"r²SCAN+rVV10": 16.41, "LDA": 17.98}, "barrier_from_the_lower_hollow_meV_per_A2": {"r²SCAN+rVV10": 1.23, "LDA": 1.385}, "largest_shear_stress_out_of_the_lower_hollow_MPa": {"r²SCAN+rVV10": 274.0, "LDA": 315.0}}, "lone_wall_between_opposite_domains": {"model": "These are worked out from each method's sliding curve and the layer's stiffness, by the continuum Frenkel–Kontorova model of two flat sheets that share the strain, and not from a cell with a wall in it. A shear wall runs along the slip, and a tensile one across it. The width is the slip over its steepest gradient.", "layer's_C11_and_C12_N_per_m": {"r²SCAN+rVV10": [67.5, 22.0], "rev-vdW-DF2": [58.7, 18.0], "optB86b-vdW": [59.6, 18.6], "LDA": [65.4, 21.0]}, "shear_wall's_energy_eV_per_nm": {"r²SCAN+rVV10": 0.632, "optB86b-vdW": 0.616, "LDA": 0.656}, "shear_wall's_width_nm": {"r²SCAN+rVV10": 3.85, "optB86b-vdW": 3.57, "LDA": 3.54}, "tensile_wall's_energy_eV_per_nm": {"r²SCAN+rVV10": 1.089, "optB86b-vdW": 1.05, "LDA": 1.125}, "tensile_wall's_width_nm": {"r²SCAN+rVV10": 6.63, "optB86b-vdW": 6.09, "LDA": 6.07}}, "r²SCAN+rVV10_along_the_long_diagonal": {"shift_from_the_eclipsed_stacking_A": [0.0, 1.133, 2.266, 2.833, 3.399], "energy_meV_per_cell": [77.47, 48.93, 0.0, 9.33, 16.41], "spacing_A": [3.869, 3.566, 3.167, 3.235, 3.289], "potential's_step_mV": [0.0, -0.1, -6.5, -3.5, 0.0]}, "r²SCAN+rVV10_structure_in_the_first_hollow": {"cell_A": [[3.3992, -1.9625, 0.0], [3.3992, 1.9625, 0.0], [0.0, 0.0, 29.0]], "fractional_positions": {"Se": "0.0000 0.0000 0.2581; 0.0000 0.0000 0.4454; 0.3333 0.3333 0.5546; 0.3333 0.3333 0.7419", "In": "0.3333 0.3333 0.3037; 0.3333 0.3333 0.3997; 0.6667 0.6667 0.6003; 0.6667 0.6667 0.6963"}}, "run_times": ["r²SCAN+rVV10 relaxation in VASP, 8 runs (4 to 8 atoms): 139 to 825 s each on 8 vCPUs (AMD EPYC, Intel Xeon).", "r²SCAN+rVV10 relaxation in VASP, 4 runs (8 atoms): 672 to 1,125 s each on 16 vCPUs (AMD EPYC, Intel Xeon).", "r²SCAN+rVV10 single point and bands in VASP (8 atoms): 265 s on 16 vCPUs (AMD EPYC).", "r²SCAN+rVV10 single points in VASP (8 atoms): 808 s on 8 vCPUs (Intel Xeon).", "rev-vdW-DF2 relaxation in VASP, 10 runs (4 to 8 atoms): 63 to 519 s each on 8 vCPUs (AMD EPYC).", "rev-vdW-DF2 single point and bands in VASP (8 atoms): 96 s on 16 vCPUs (Intel Xeon).", "rev-vdW-DF2 single point and bands with spin–orbit coupling in VASP (8 atoms): 375 s on 32 vCPUs (AMD EPYC).", "rev-vdW-DF2 single points in VASP (8 atoms): 352 s on 8 vCPUs (AMD EPYC).", "optB86b-vdW relaxation in VASP, 10 runs (4 to 8 atoms): 51 to 495 s each on 8 vCPUs (AMD EPYC).", "optB86b-vdW single point and bands in VASP (8 atoms): 103 s on 16 vCPUs (AMD EPYC).", "optB86b-vdW single points in VASP (8 atoms): 459 s on 8 vCPUs (AMD EPYC).", "LDA relaxation in VASP, 10 runs (4 to 8 atoms): 16 to 277 s each on 8 vCPUs (AMD EPYC, Intel Xeon).", "LDA single point and bands in VASP (8 atoms): 143 s on 8 vCPUs (AMD EPYC).", "LDA single points in VASP (8 atoms): 237 s on 8 vCPUs (AMD EPYC).", "HSE06-D3(BJ) single point in VASP, 3 runs (8 atoms): 585 to 781 s each on 32 vCPUs (AMD EPYC).", "r²SCAN+rVV10 single points with spin in VASP (8 atoms): 728 s on 8 vCPUs (AMD EPYC).", "r²SCAN+rVV10 single points of the layers, together and alone, in VASP (8 atoms): 442 s on 8 vCPUs (Intel Xeon)."]}